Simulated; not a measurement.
{"formula": "TiNbZn6", "space_group": "P4/mmm", "property": "electric field gradients and quadrupole couplings", "method": {"name": "r²SCAN", "program": "dft", "known_error": "In our tests on 74 crystals, none a known magnet or with a U, 83 quadrupole couplings lay typically 10% from the measured ones, but small ones can be far off, and in four salts with nearly degenerate d orbitals Fe's Mössbauer splittings were mostly 1.6 to 3 times too large."}, "notes": ["The gradients are for atoms at rest. Vzz is the tensor's principal value of largest size. A coupling is the size of eQVzz/h, for the isotope's tabulated quadrupole moment Q (Stone, IAEA, INDC(NDS)-0833, 2021). A site's number counts its element's sites in the structure's order.", "The gradients are those of the magnetic state, whose order, uneven filling of the orbitals or slight distortion can give a site a gradient or an asymmetry that the structure's symmetry forbids. Where it makes a site's atoms differ, the largest is given. An NQR line leaves out the hyperfine field of that order, which would split it.", "The remaining notes are on the crystal's structure and ground state.", "r²SCAN can give a metal moments that are too large, or that the real one lacks, and can choose the wrong order."], "caution": "Some of these results are doubtful; see the notes after them.", "values": {"sites": {"Ti": {"Vzz_1e21_V_per_m2": -0.21, "asymmetry": 0.0, "isotope": "49Ti", "quadrupole_coupling_size_MHz": 1.23, "highest_NQR_line_MHz": 0.263}, "Nb": {"Vzz_1e21_V_per_m2": -0.6, "asymmetry": 0.0, "Vzz_axis": "along c", "isotope": "93Nb", "quadrupole_coupling_size_MHz": 4.66, "highest_NQR_line_MHz": 0.777}, "Zn1": {"Vzz_1e21_V_per_m2": 3.62, "asymmetry": 0.0, "isotope": "67Zn", "quadrupole_coupling_size_MHz": 10.7, "highest_NQR_line_MHz": 3.21}, "Zn2": {"Vzz_1e21_V_per_m2": 6.97, "asymmetry": 0.0, "isotope": "67Zn", "quadrupole_coupling_size_MHz": 20.6, "highest_NQR_line_MHz": 6.17}, "Zn3": {"Vzz_1e21_V_per_m2": 5.8, "asymmetry": 0.08, "isotope": "67Zn", "quadrupole_coupling_size_MHz": 17.1, "highest_NQR_line_MHz": 5.12}}}, "structure": {"cell": {"a": 3.899, "c": 7.763}, "sites": [["Ti", "1a", 0, 0, 0], ["Nb", "1b", 0, 0, 0.5], ["Zn", "1c", 0.5, 0.5, 0], ["Zn", "1d", 0.5, 0.5, 0.5], ["Zn", "4i", 0, 0.5, 0.249]], "relaxed_in": "r²SCAN", "starting_structure": "a calculated one from the Alexandria database"}, "ground_state": {"method": "r²SCAN", "program": "dft", "energy_above_hull_meV_per_atom": 3, "magnetic_order": "antiferromagnetic"}, "notes_on_the_results": {"notes": ["At Nb, a coarser mesh of k-points changes the gradient by 6%.", "By Löwdin's projections, Nb's d orbitals hold 5.36 electrons, and dxy + dx²−y² − (dxz + dyz)/2 − dz² is −0.04, with z along the axis of Vzz. These counts move charge from anions to cations, so they compare only between sites with like neighbours, and to about 0.03 electron. A positive imbalance makes Vzz more positive, but uneven p orbitals, which aren't counted, often outweigh it.", "At Ti, Zn1, Zn2 and Zn3, a coarser mesh of k-points may change the gradient by up to a quarter, or by 0.04 × 10²¹ V/m² where it is small."]}, "run_times": {"this_property": ["r²SCAN single point with electric field gradients, 2 runs (16 atoms, spin-polarised): 34 s (392 k-points) and 52 s (800 k-points) on 16 vCPUs (AMD EPYC).", "r²SCAN single point (16 atoms, 400 k-points, spin-polarised): 51 s on 16 vCPUs (AMD EPYC).", "Together these used 37 vCPU-minutes."]}}